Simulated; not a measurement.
{"formula": "Rb2NaHoF6", "space_group": "I4/m", "property": "band gap under pressure", "method": {"name": "r²SCAN, from cells of slightly less and more volume with the shape and atoms relaxed, at 0 K", "program": "our DFT code", "known_error": "In our tests of r²SCAN on nine mostly stiff crystals without moments, the gap's dE/d ln V was on average 1.0 eV from the measured one and its dE/dP 7 meV per GPa, though a soft crystal's error per GPa can be many times that; none of those tests used our PAW files with 4f in the core."}, "notes": ["With 4f held in the core, the band edges are those of the other electrons, and the real crystal may have a 4f level between them.", "The remaining notes are on the crystal's structure and ground state.", "Ho is calculated as trivalent, with its 4f electrons held in the core, so their moment and levels are left out. Its PAW file is pslibrary's, regenerated with an added f projector that was set by agreement with VASP.", "The gap in r²SCAN is usually too narrow, but the 4f levels that are left out, above all Pr's and Tb's, can really lie inside a wide gap, and make the real one narrower still."], "caution": "Some of these results are doubtful; see the notes after them.", "values": {"gap_slope_with_pressure_meV_per_GPa": 125, "gap_slope_with_log_volume_eV": -5.16, "least_direct_gap_slope_with_log_volume_eV": -5.26, "hydrostatic_bulk_modulus_GPa": 41.3}, "structure": {"cell": {"a": 6.21, "c": 8.842}, "sites": [["Rb", "4d", 0, 0.5, 0.25], ["Na", "2a", 0, 0, 0], ["Ho", "2b", 0, 0, 0.5], ["F", "4e", 0, 0, 0.2569], ["F", "8h", 0.2311, 0.2824, 0]], "relaxed_in": "r²SCAN", "starting_structure": "a calculated one from the Materials Project"}, "ground_state": {"method": "r²SCAN", "program": "our DFT code", "energy_above_hull_meV_per_atom": 0, "band_gap_eV": 7.63, "magnetic_order_without_4f_moments": "none"}, "notes_on_the_results": {"notes": ["With 2% less and more volume (steps of 0.02 in ln V), and the shape and atoms relaxed, the pressure changes by +0.87 and −0.78 GPa, which is a bulk modulus of 41.3 GPa. Each 1% of volume changes a by 0.34% and c by 0.31%.", "The r²SCAN gap changes by +104 meV when squeezed and by −102 meV when stretched, so dE/d ln V is −5.16 eV and dE/dP is 125.0 meV per GPa.", "The least direct gap changes by +106 meV when squeezed and by −104 meV when stretched, so its dE/d ln V is −5.26 eV and its dE/dP is 127.4 meV per GPa.", "Its elastic constants didn't settle whether the structure is mechanically stable, and these results are for it with its symmetry kept."]}, "run_times": {"this_property": ["Our DFT code, r²SCAN relaxation in a fixed cell, 7 runs (10 atoms, 6×6×6 k-mesh): from 7 s (3 steps) to 12 s (4 steps) on 16 vCPUs (AMD EPYC), summing to 59 s.", "Our DFT code, r²SCAN single point with band energies, 3 runs (10 atoms, 4×4×4 k-mesh, bands at 44 k-points): 8 to 9 s each on 4 vCPUs (AMD EPYC), summing to 25 s.", "Together these used 17 vCPU-minutes."]}}